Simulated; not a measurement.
{"material": "amorphous Si₃₈Ba₂₈Pb₂₂Te₁₂ oxide", "nominal_atomic_percent": {"Ba": 11.2, "O": 60.0, "Pb": 8.8, "Si": 15.2, "Te": 4.8}, "how_its_cells_were_made": "The learned potential PET-MAD-S 1.6 cooled 6 melts of about 99 atoms (starting temperature 3600 to 4300 K) at 79 to 95 K/ps, with its pressure corrected to DFT's, to 45% of their starting temperature, and then to 300 K in a few ps. VASP, in r²SCAN+rVV10 without spin, then relaxed each glass's atoms and volume at 0 K. Springs kept the hot anions from pairing. So fast a quench leaves more disorder than a real glass has, and the composition may really crystallise or unmix.", "cell": "Number 3 of 6. One cell's values scatter about the glass's.", "atoms_in_the_cell": {"Ba": 11, "O": 59, "Pb": 8, "Si": 15, "Te": 5}, "structure": {"method": "A learned potential's quench, last relaxed in r²SCAN+rVV10 by our DFT code.", "cubic_cell_side_angstrom": 11.984, "positions_angstrom": {"Ba": [[6.6, 7.69, 0.73], [5.94, 4.95, 8.6], [8.8, 3.41, 5.82], [3.94, 9.98, 3.73], [9.86, 10.4, 6.43], [4.63, 3.72, 11.88], [10.2, 5.73, 2.89], [11.96, 9.29, 1.97], [3.71, 1.83, 3.02], [1.19, 7.7, 8.97], [5.38, 9.21, 7.97]], "O": [[1.33, 0.2, 10.05], [4.49, 0.98, 0.62], [10.97, 3.15, 7.11], [3.76, 2.86, 5.58], [6.45, 9.41, 2.71], [11.46, 8.14, 5.18], [9.08, 7.54, 5.72], [11.36, 6.35, 10.89], [6.36, 4.9, 1.56], [3.66, 7.91, 1.75], [11.53, 3.82, 1.69], [3.78, 10.62, 6.29], [6.49, 7.3, 6.29], [4.89, 5.3, 5.83], [11.57, 11.96, 1.85], [6.74, 2.17, 0.96], [7.26, 3.74, 10.69], [1.89, 0.0, 3.47], [6.24, 3.15, 6.53], [6.43, 6.17, 3.87], [1.51, 9.17, 6.51], [9.92, 7.49, 1.0], [0.8, 6.31, 2.05], [1.71, 8.52, 3.84], [8.54, 0.81, 6.08], [9.18, 1.93, 11.65], [6.8, 11.46, 1.02], [1.46, 11.6, 7.36], [11.33, 0.73, 8.24], [8.03, 8.12, 8.05], [10.9, 7.25, 7.63], [11.47, 2.93, 9.73], [3.97, 7.07, 8.92], [3.97, 3.4, 9.02], [8.21, 5.54, 7.3], [10.41, 11.59, 10.96], [2.86, 9.88, 8.68], [2.47, 3.91, 1.62], [5.71, 0.11, 3.48], [6.83, 8.89, 10.25], [11.34, 10.92, 4.37], [4.35, 8.57, 11.25], [6.97, 11.37, 7.86], [1.62, 6.67, 5.71], [10.82, 5.54, 5.47], [5.61, 3.68, 3.9], [6.34, 0.66, 10.71], [2.68, 6.91, 11.35], [11.07, 8.96, 11.14], [4.4, 7.71, 4.78], [2.03, 9.49, 0.21], [7.25, 10.55, 5.22], [1.4, 2.43, 8.0], [5.25, 6.05, 11.01], [9.0, 7.43, 10.48], [9.25, 9.85, 9.43], [0.8, 5.21, 8.27], [11.76, 10.29, 8.99], [8.19, 4.24, 3.41]], "Pb": [[1.86, 3.92, 9.7], [3.19, 11.09, 10.78], [0.91, 4.49, 6.13], [10.51, 5.19, 8.97], [3.65, 1.74, 7.63], [11.47, 1.44, 11.81], [2.85, 6.44, 3.42], [8.25, 0.7, 9.69]], "Si": [[2.49, 10.34, 7.16], [5.52, 6.65, 5.14], [11.75, 2.33, 8.24], [8.22, 8.57, 9.61], [5.14, 3.69, 5.5], [1.14, 8.14, 5.3], [6.69, 4.71, 3.12], [6.06, 0.75, 0.31], [4.15, 7.07, 10.49], [10.64, 10.22, 10.21], [10.64, 7.02, 6.07], [8.0, 7.03, 6.84], [10.35, 7.46, 11.44], [0.57, 11.73, 8.71], [3.06, 8.26, 0.32]], "Te": [[8.12, 3.35, 0.29], [6.79, 0.16, 6.16], [0.07, 0.46, 3.59], [0.95, 4.79, 0.91], [7.19, 11.09, 2.92]]}}, "density": {"method": "The volume that VASP's r²SCAN+rVV10 gave after the learned potential's quench.", "known_error": "It was 4% from the measured density (root mean square) in 45 oxide glasses and dense films.", "g_per_cm3": 4.99}, "thermal_conductivity": {"method": "Calculated by the harmonic theory of Allen and Feldman, in r²SCAN+rVV10 without spin, by our plane-wave PAW DFT code. That relaxed the cell's atoms again at its volume, to 0.003 eV/Å, and found its force constants by perturbation theory, at 500 eV and Γ. They were interpolated to 4×4×4 wavevectors, with the long-ranged forces of the Born charges. A mode's diffusivity sums its couplings to the others by the heat flux, and we gave that sum's delta function a Gaussian's standard deviation of 1 meV, which is four spacings of the lower half of the modes. The modes have Bose–Einstein statistics, and the structure is frozen at every temperature. Anharmonicity, the long free paths of sound waves, any electrons' heat and a film's interfaces are left out.", "known_error": "It usually reads low, and it failed its check on films. For about 55 bulk oxide glasses at room temperature, it gave a median 0.8 of the measured value, and 0.65 to 1.1 for eight in ten. About a quarter of those were measured as diffusivities, which we multiplied by our own heat capacities. For 19 oxide and nitride films the median was 0.8 too, but that range was 0.5 to 1.6, and it predicted the changes between one laboratory's films no better than assuming none. In–Zn and In–Ga–Zn oxides read 0.45 to 0.75, and no oxide of Hf or Zr could be checked. Other temperatures are nearly unchecked, and the cold values can be much lower still, as Si₃N₄'s was at 100 K.", "cautions": ["Some of these results are doubtful; see the notes after them."], "at_300_k_w_per_m_k": 0.378, "along_x_y_and_z_at_300_k_w_per_m_k": [0.362, 0.385, 0.387], "by_temperature_w_per_m_k": {"100 K": 0.247, "150 K": 0.3, "200 K": 0.336, "250 K": 0.36, "300 K": 0.378, "400 K": 0.401, "500 K": 0.415, "600 K": 0.424}, "notes_on_the_results": {"cautions": ["In this cell, some interpolated modes away from Γ are imaginary, and are left out."]}}, "dielectric_response": {"method": "Perturbation theory in r²SCAN+rVV10 by our DFT code, on a shifted 2×2×2 mesh, with the ions' part from the harmonic modes at Γ. One soft mode can dominate that part in a cell.", "known_error": "These weren't themselves checked against measurements. In 356 oxide cells both constants were a median 2% above those of a method in VASP, whose static constant erred by about 25% against measured oxides. That one was 1.6 to 1.8 times too high for five of nine films with much La or Zr, and only 0.4 to 0.6 of the four highest measured constants, those of Nb₂O₅, SrTa₂O₆, LaLuO₃ and a bismuth borate.", "electronic_dielectric_constant": 3.18, "static_dielectric_constant": 13.0, "mean_born_charges_e": {"Ba": 2.73, "O": -1.91, "Pb": 2.77, "Si": 3.09, "Te": 2.9}}, "run_times": ["r²SCAN+rVV10 relaxation, perturbation theory with a field and Allen–Feldman sums in our DFT code (98 atoms): 667 s on 16 vCPUs (AMD EPYC)."]}